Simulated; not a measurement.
{"formula": "Ti2CoNi9", "space_group": "P4/mmm", "property": "plasma frequency and Fermi velocity", "method": {"name": "r²SCAN", "program": "The DFT code and BoltzTraP2 26.3.1", "known_error": "In our tests on 28 metals, its plasma frequencies missed the measured ones by 13% in the median and were mostly too high, most of all in the magnets Fe and FeSn, at 1.7 and 2.6 times the measured."}, "notes": ["BoltzTraP2 interpolated the bands from 945 irreducible k-points. The sums over the Fermi surface are at 300 K, without spin–orbit coupling. The plasma frequency is Drude's, unscreened. All electrons are taken to have one mean free path λ, which isn't calculated. Correlations that make electrons heavier are left out.", "These are the figures of the magnetic order that is given, and can change much with that order.", "The remaining notes are on the crystal's structure and ground state.", "r²SCAN puts the magnetic metals Cr, Fe and Co too low in energy beside many of their compounds, so one that has been made can seem unstable, most of all where that element is among its competing phases.", "r²SCAN can give a metal moments that are too large, or that the real one lacks, and can choose the wrong order."], "caution": "The crystal's structure or ground state is in some doubt; see the notes after the results.", "values": {"plasma_frequency_eV": 2.55, "rms_fermi_velocity_1e5_m_per_s": 1.81, "resistivity_times_mean_free_path_1e-16_ohm_m2": 18.9, "lowest_plasma_frequency_eV": 2.1, "highest_plasma_frequency_eV": 2.74, "resistivity_times_mean_free_path_along_best_axis_1e-16_ohm_m2": 15.5, "resistivity_times_mean_free_path_along_worst_axis_1e-16_ohm_m2": 33.6, "spin_polarisation_of_current_percent": 3}, "structure": {"cell": {"a": 3.551, "c": 10.627}, "sites": [["Ti", "2g", 0, 0, 0.3294], ["Co", "1a", 0, 0, 0], ["Ni", "1c", 0.5, 0.5, 0], ["Ni", "2e", 0, 0.5, 0.5], ["Ni", "2h", 0.5, 0.5, 0.3318], ["Ni", "4i", 0, 0.5, 0.1618]], "relaxed_in": "r²SCAN", "starting_structure": "a calculated one from the Alexandria database"}, "ground_state": {"method": "r²SCAN", "program": "dft", "energy_above_hull_meV_per_atom": 36, "magnetic_order": "ferromagnetic", "kind_of_order_is_decided_in_this_method": false}, "notes_on_the_results": {"notes": ["The plasma frequency is 2.74 eV in the ab plane and 2.10 along c, with a root mean square of 2.55.", "The resistivity times λ is 15.5 × 10⁻¹⁶ Ω m² in the ab plane and 33.6 along c, with a harmonic mean of 18.9.", "The mean plasma frequency is 1.83 eV for the majority spin and 1.77 eV for the minority spin, which add in squares. In these sums the two spins have 0.07 and 0.77 states per eV and atom, with root-mean-square velocities of 4.51 and 1.32 × 10⁵ m/s. With one relaxation time, the current's spin polarisation is 3%, in favour of the majority spin.", "The remaining notes are on the crystal's structure and ground state.", "The magnetic order is undecided, since the lowest states are too close to rank with confidence."]}, "run_times": {"this_property": ["r²SCAN single point with band energies, 9 runs (12 atoms, 784 k-points, spin-polarised): from 21 s (bands at 60 k-points) to 45 s (bands at 320 k-points) on 16 vCPUs (AMD EPYC), summing to 4.9 min.", "BoltzTraP2, band interpolation and Boltzmann transport, 4 runs (12 atoms, 18 bands): from 7 s (60 irreducible k-points) to 18 s (945 irreducible k-points) on 4 vCPUs (Intel Xeon), summing to 43 s.", "Together these used 81 vCPU-minutes."]}}